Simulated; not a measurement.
{"formula": "RhSn4", "space_group": "I4_1/acd", "property": "orbital make-up of the electronic states", "method": {"name": "r²SCAN, with Löwdin's projections of the states", "program": "our DFT code", "known_error": "In our tests on 61 crystals, our DFT code and VASP agreed within 0.05 eV on a centre and 1 point on a share nine times in ten, but another choice of orbitals often changes a share by 10 to 60% of itself, and typically moves a centre by 0.1 eV, or by 0.3 for an early metal's d and 0.7 for a metal's p."}, "notes": ["Our DFT code projects the states on free atoms' orbitals, made orthogonal by Löwdin's method, and our own script averages over energy, so counts and shares are approximate.", "A shell's centre is the mean energy of the middle 80% of its filled states, over all its element's atoms, and its marks are the means around their 10% and 90% points. Its count includes its share of the bonds, so a formally empty shell has one too.", "Energies are from the Fermi level, and states are counted down to −12 eV, or −17 for Sn 5s and Sn 5p. A shell may have gaps between its marks, so its centre is a mean and needn't be a level. Weight in a distant band can pull a mark far out, and the centre too.", "Densities of states are of both spins, and are converged to about 5%, except beside narrow peaks and in dips. Those at the Fermi level are averaged over about 0.1 eV, so beside a steep edge they take in its tail.", "The rest of the states lies in shells that aren't named, such as most elements' outer s, or in no orbital, as between the atoms. Most metals' empty p shells aren't projected on, so their neighbours' counts and shares take in part of that weight.", "These states are calculated without spin–orbit coupling, which would split Sn 5p.", "The remaining notes are on the crystal's structure and ground state.", "A real form can lie above another if it is made at high pressure or temperature. DFT can also misrank two forms, as r²SCAN puts rutile above anatase, and hcp Co above bcc.", "r²SCAN puts grey tin, the reference for Sn, about 0.1 eV per atom too far below white tin, the metal (against the real difference in Mehl et al., arXiv:2010.07168). So a metal's formation energy can be about 0.1 eV too high for each Sn atom, as our fit to measured intermetallics also finds, with a wide scatter. That changes its energy above the hull only where elemental Sn is a competing phase."], "caution": "The crystal's structure or ground state is in some doubt; see the notes after the results.", "structure": {"origin_choice": 2, "cell": {"a": 6.326, "c": 23.205}, "sites": [["Rh", "8b", 0, 0.25, 0.125], ["Sn", "32g", 0.1793, 0.0716, 0.4383]], "relaxed_in": "r²SCAN", "starting_structure": "a calculated one from the Materials Project"}, "values": {"filled_shells": {"Rh 4d": {"electrons_per_atom": 8.5, "centre_eV": -2.74, "lower_mark_eV": -4.8, "upper_mark_eV": -1.3}, "Sn 5s": {"electrons_per_atom": 1.5, "centre_eV": -7.02, "lower_mark_eV": -10.0, "upper_mark_eV": -2.2}, "Sn 5p": {"electrons_per_atom": 2.4, "centre_eV": -3.33, "lower_mark_eV": -8.3, "upper_mark_eV": -0.6}}, "states_at_the_fermi_level_per_eV_per_atom": 0.35, "mean_states_per_eV_per_atom_in_ranges_from_the_fermi_level": {"−1.5 to 0 eV": 0.55, "−0.3 to 0 eV": 0.37, "0 to 0.3 eV": 0.33, "0 to 1.5 eV": 0.37}, "shares_at_the_fermi_level_percent": {"Sn 5p": 65, "Sn 5s": 16, "Rh 4d": 14, "the rest": 4}, "states_at_the_fermi_level_per_eV_per_atom_of_its_element": {"Rh 4d": 0.25, "Sn 5s": 0.072, "Sn 5p": 0.29}}, "ground_state": {"method": "r²SCAN", "program": "our DFT code", "energy_above_hull_meV_per_atom": 39, "magnetic_order": "none"}, "notes_on_the_results": {"notes": ["Within 1.5 eV of the Fermi level the density of states, per eV and atom and averaged over about 0.1 eV, is highest (1.00) at the lower end of that range. Within 1.5 eV of the Fermi level it is lowest (0.31) at +0.50 eV.", "The remaining notes are on the crystal's structure and ground state.", "Another structure of this formula, one from the Materials Project in space group P3_121, lies 14 meV per atom below the crystal."]}, "run_times": {"this_property": ["Our DFT code, r²SCAN single point with density of states (20 atoms, 6×6×6 k-mesh, 11×11×11 k-mesh for the density of states): 67 s on 16 vCPUs (AMD EPYC)."]}}